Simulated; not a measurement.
{"formula": "Ni3In2Te2", "space_group": "R-3m", "property": "Bader charges", "method": {"name": "r²SCAN, with Bader's analysis of the density", "program": "our DFT code", "known_error": "In our tests on over 100 crystals, our DFT code's and VASP's mean charges of an element differed by 0.01 e in the median, and by about 0.3 e at most, in perchlorates, where our DFT code's match a calculation with all the electrons."}, "notes": ["Sites are numbered by element in the order of the structure's list, and are given only where an element's atoms differ by 0.05 e or more.", "A Bader charge is not an oxidation state: in a salt it's usually smaller, and in an alloy it also counts how the atoms share the space.", "Our own script averages the atoms' charges, and gives any maximum of the density on a bond between two like atoms of a non-metal or metalloid to those atoms.", "Electrons between the atoms, as in an electride, count as an atom's unless the density has a maximum there.", "The values leave out spin–orbit coupling."], "caution": "The crystal's structure or ground state is in some doubt; see the notes after the results.", "values": {"mean_charges_e": {"Ni": -0.15, "In": 0.57, "Te": -0.36}, "charges_of_unlike_sites_e": {"In1": 0.63, "In2": 0.52}, "mean_basin_volumes_Å3": {"Ni": 13.9, "In": 20.1, "Te": 26.2}}, "structure": {"cell": {"a": 5.471, "c": 15.558}, "sites": [["Ni", "9d", 0.5, 0, 0.5], ["In", "3a", 0, 0, 0], ["In", "3b", 0, 0, 0.5], ["Te", "6c", 0, 0, 0.286]], "relaxed_in": "r²SCAN", "starting_structure": "a calculated one from the Alexandria database"}, "ground_state": {"method": "r²SCAN", "program": "our DFT code", "energy_above_hull_meV_per_atom": 136, "magnetic_order": "ferromagnetic", "kind_of_order_is_decided_in_this_method": false}, "notes_on_the_results": {"notes": ["The remaining notes are on the crystal's structure and ground state.", "The magnetic order is undecided, since the lowest states are too close to rank with confidence. DFT often gives a metal weak moments that the real one lacks, so this one's may not be real."]}, "run_times": {"this_property": ["Our DFT code, r²SCAN single point with Bader charges (7 atoms, 9×9×9 k-mesh, spin-polarised): 1.9 min on 4 vCPUs (Intel Xeon)."]}}